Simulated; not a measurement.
{"formula": "CrAsTe", "space_group": "P2_13", "property": "piezoelectric response", "method": {"name": "r²SCAN, from the Berry phases and stresses of strained cells, the Born charges and the vibrations at Γ, at 0 K, with those charges from Berry phases, and with the electronic permittivity in PBEsol+U (U = 2.8 eV on Cr), in its magnetic order", "program": "dft", "known_error": "In our tests of r²SCAN on three crystals like wurtzite, d₃₃ was 2 to 20% from the measured one, and a soft crystal's coefficients, or those whose electrons' and atoms' parts largely cancel, can be much further off; none of those tests was on a magnet."}, "notes": ["The coefficients are the independent ones of one domain, in Voigt's notation, with x along a and y in the plane of a and b. e is for a held strain, and d for a free crystal. Both change sign in the inverted crystal.", "The values leave out spin–orbit coupling.", "The remaining notes are on the crystal's structure and ground state.", "r²SCAN can choose the wrong magnetic order, or give one to a crystal that really has none."], "caution": "Some of these results are doubtful; see the notes after them.", "structure": {"cell": {"a": 6.39}, "sites": [["Cr", "4a", 0.2655, 0.2655, 0.2655], ["As", "4a", 0.8689, 0.8689, 0.8689], ["Te", "4a", 0.6325, 0.6325, 0.6325]], "relaxed_in": "r²SCAN", "starting_structure": "a calculated one from the Alexandria database"}, "values": {"largest_longitudinal_e_C_per_m2": 0.06, "largest_longitudinal_d_pC_per_N": 0.7, "largest_shear_d_pC_per_N": 1.1, "size_of_hydrostatic_d_pC_per_N": 0.0, "largest_longitudinal_g_mV_m_per_N": 3.3, "largest_thickness_coupling_k2_percent": 0.0, "largest_shear_thickness_coupling_k2_percent": 0.0, "largest_clamped_film_e31f_C_per_m2": 0.06, "largest_harvesting_figure_GPa": 0.02, "e_C_per_m2": {"e14": 0.06}, "d_pC_per_N": {"d14": 1.1}, "elastic_constants_GPa": {"C11": 164, "C12": 33.3, "C44": 49.0}}, "ground_state": {"method": "r²SCAN", "program": "dft", "energy_above_hull_meV_per_atom": 5, "magnetic_order": "ferromagnetic"}, "notes_on_the_results": {"notes": ["Perturbation theory here doesn't take r²SCAN with spin, so the electronic permittivity, on which k² and g rest in part, is PBEsol+U's. HSE06 gave no electronic permittivity. The response to a field didn't converge with the k-points of our usual mesh, and no finer one was run. So PBEsol stood in for HSE06, with a U of 2.8 eV on Cr. In our tests PBEsol+U's value was 8 to 34% above HSE06's in seven magnets, and 81% in one with a narrow gap, so it doesn't compare well with another crystal's in HSE06.", "The longitudinal e is largest in size along [111], at +0.06 C/m². Of that, +0.06 comes from the electrons with the atoms held, and 0.00 from the atoms' shifts.", "A plate's most nearly longitudinal thickness vibration has a coupling k² of under 0.1%, however the plate is cut. A shear thickness vibration's k² is under 0.1% in any cut.", "In a film that its substrate holds in the plane, the transverse coefficient e₃₁,f, which is the charge on its faces for a stretch in the plane, is up to 0.06 C/m² in size, with the film's normal along (x, y, z) = (0.38, 0.38, 0.85). With that normal, e₃₁,f is −0.06 C/m² for a stretch along (x, y, z) = (0.71, −0.71, 0.00), against −0.01 for one across that. Of the −0.06, −0.06 comes from the electrons with the atoms held, and 0.00 from the atoms' shifts. The harvesting figure e₃₁,f²/ε is under 0.1 GPa.", "In size, the largest longitudinal d is 0.7 pC/N, along [111]. The largest voltage coefficient g of a plate with electrodes on its faces, which is d over the free crystal's permittivity, both along its normal, is 3.3 mV m/N, along [111]. The largest shear coefficient of any cut is 1.1 pC/N in size, with the field along [001], and the shear in the plane normal to the field. The crystal isn't polar, so an equal pressure on all sides gives no polarisation.", "No total e here reaches 0.1 C/m², and two programs' values can differ by 0.02 C/m², so e and the figures that follow from it are rough.", "For comparison, the crystal was relaxed again and calculated wholly in PBEsol, with a U of 2.8 eV on Cr. Its volume there is 1.9% smaller. Its gap on the k-mesh is then 0.42 eV. That gives a largest longitudinal e of 0.09 C/m² and d of 1.0 pC/N. That relaxation, and any run in PBEsol with phonons or Berry phases, count in this record's times, but not in its values.", "The remaining notes are on the crystal's structure and ground state.", "Without a U, the gap in r²SCAN of a compound with moments on an open d shell can be several times too narrow."]}, "run_times": {"this_property": ["r²SCAN finite-difference Γ-point phonons with their ground state (12 atoms, 5×5×5 k-mesh, spin-polarised): 2.1 min on 16 vCPUs (AMD EPYC).", "r²SCAN single point with Berry-phase polarisation, 2 runs (12 atoms, 6×6×6 k-mesh, spin-polarised): 44 to 54 s each on 4 vCPUs (AMD EPYC).", "r²SCAN single point with Berry-phase polarisation, 8 runs (12 atoms, 6×6×6 k-mesh, spin-polarised): 27 to 57 s each on 16 vCPUs (AMD EPYC), summing to 6.0 min.", "HSE06 single point (12 atoms, 32 k-points, spin-polarised): 45 s on 16 vCPUs (AMD EPYC).", "HSE06 DFPT permittivity and Born charges with their ground state (12 atoms, 32 k-points, spin-polarised): 17 min on 32 vCPUs (AMD EPYC).", "PBEsol+U single point, 21 runs (12 atoms, spin-polarised): from 6 s (3×3×3 k-mesh, light settings) to 36 s (256 k-points) on 4 vCPUs (AMD EPYC), summing to 5.2 min.", "PBEsol+U search for the lowest filling of the orbitals, 3 runs (12 atoms, 3×3×3 k-mesh, spin-polarised, light settings): 6 to 11 s each on 4 vCPUs (AMD EPYC), summing to 26 s.", "PBEsol+U single point with band energies, 9 runs (12 atoms, spin-polarised): from 19 s (128 k-points, bands at 4 k-points) to 51 s (250 k-points, bands at 37 k-points) on 4 vCPUs (AMD EPYC), summing to 5.0 min.", "PBEsol+U single point with band energies (12 atoms, 250 k-points, bands at 42 k-points, spin-polarised): 18 s on 16 vCPUs (AMD EPYC).", "PBEsol+U DFPT permittivity and Born charges with their ground state (12 atoms, 128 k-points, 250-point k-mesh for the density and further k-points of its own for the field's response, spin-polarised): 1.9 min on 16 vCPUs (AMD EPYC).", "PBEsol+U relaxation (12 atoms, 5×5×5 k-mesh, spin-polarised, 5 steps): 14 s on 16 vCPUs (AMD EPYC).", "PBEsol+U DFPT Γ-point phonons, permittivity and Born charges with their ground state (12 atoms, 250 k-points, further k-points of its own for the field's response, spin-polarised): 3.1 min on 16 vCPUs (AMD EPYC).", "PBEsol+U single point with Berry-phase polarisation (12 atoms, 7×7×7 k-mesh, spin-polarised): 36 s on 4 vCPUs (AMD EPYC).", "PBEsol+U single point with Berry-phase polarisation, 2 runs (12 atoms, 7×7×7 k-mesh, spin-polarised): 33 to 40 s each on 16 vCPUs (AMD EPYC).", "Together these used 14 vCPU-hours."]}}